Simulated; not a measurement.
{"formula": "YPtSb", "space_group": "F-43m", "property": "surface energy and band edges", "of": {"face": "(1 1 1)", "terminations": ["Sb, with Pt at 0.95 Å beneath it as cut", "Y, with Pt at 0.95 Å beneath it as cut"]}, "method": {"name": "r²SCAN on a slab", "program": "dft"}, "notes": ["The cut breaks 16.0 Y–Sb (3.29 Å), 5.3 Pt–Sb (2.85 Å) and 5.3 Y–Pt (2.85 Å) bonds per nm², for the two new faces together.", "The slab's two sides differ, so its energy and stress are their means, and any pair of numbers is in the order of the terminations.", "The slab is bare and stoichiometric. A learned potential (PET-OMat) chose its cut.", "The values leave out spin–orbit coupling.", "The remaining notes are on the crystal's structure and ground state.", "The ground state's two gaps alone don't show whether spin–orbit coupling has inverted the bands.", "With spin–orbit coupling a gap in r²SCAN is usually too narrow, unless the bands are inverted, so it needn't be nearer the real one than the gap without."], "caution": "Some of these results are doubtful; see the notes after them.", "values": {"mean_surface_energy_J_per_m2": null, "ionisation_energy_eV": null, "electron_affinity_eV": null}, "structure": {"cell": {"a": 6.585}, "sites": [["Y", "4a", 0, 0, 0], ["Pt", "4c", 0.25, 0.25, 0.25], ["Sb", "4b", 0.5, 0.5, 0.5]], "relaxed_in": "r²SCAN", "starting_structure": "a measured one from the Crystallography Open Database", "slab": {"atoms": 18, "thickness_A": 22.8, "surface_cell": {"a": 4.66, "b": 4.66, "gamma": 120.0}}}, "ground_state": {"method": "r²SCAN", "program": "dft", "energy_above_hull_meV_per_atom": 0, "magnetic_order": "none"}, "notes_on_the_results": {"notes": ["As cut, the slab has an electric field inside, from a polar cut or from charge that passes between its sides, and it wasn't relaxed. Another termination of this face needn't have one. Such a field tilts a slab's levels, and makes its energy depend on its thickness. So its figures are unreliable, and none is given as a value.", "The remaining notes are on the crystal's structure and ground state.", "Without spin–orbit coupling, a narrow gap in r²SCAN of a compound of Sb, Te, Hg or Tl can be too wide as well as too narrow."], "on_the_method": {"known_error": "None applies, since it gives no value."}}, "run_times": {"this_property": ["The learned potential PET-OMat, first guess at the structure, which DFT may not use (3 atoms): 8 s on 4 vCPUs (AMD EPYC).", "The learned potential PET-OMat, screening and relaxations of candidate slabs, 4 runs (at most 128 atoms): from 22 s (1 face) to 65 s (8 faces) on 16 vCPUs (AMD EPYC), summing to 2.5 min.", "r²SCAN relaxation in a fixed cell, 13 runs (cell with vacuum): from 14 s (15 atoms, 25 k-points, 5 steps) to 2.2 min (66 atoms, 9 k-points, 4 steps) on 16 vCPUs (AMD EPYC), summing to 12 min.", "r²SCAN single point, 17 runs: from 24 s (48 atoms, 4 k-points, cell with vacuum) to 4.3 min (66 atoms, 42 k-points, cell with vacuum) on 16 vCPUs (AMD EPYC), summing to 24 min.", "r²SCAN single point, 16 runs: from 9 s (3 atoms, 441 k-points) to 90 s (3 atoms, 3,024 k-points) on 4 vCPUs (AMD EPYC), summing to 11 min.", "r²SCAN single point with band energies, 4 runs (cell with vacuum): from 47 s (21 atoms, 49 k-points, bands at 28 k-points) to 4.7 min (66 atoms, 16 k-points, bands at 17 k-points) on 16 vCPUs (AMD EPYC), summing to 8.9 min.", "r²SCAN single point with band energies, 2 runs (3 atoms, bands at 1 k-point): 4 s (7×7×7 k-mesh) and 6 s (6×6×6 k-mesh) on 4 vCPUs (AMD EPYC).", "HSE06 single point (3 atoms, 6×6×6 k-mesh): 8 s on 16 vCPUs (AMD EPYC).", "HSE06 single point, 4 runs (cell with vacuum): from 5.0 min (15 atoms, 16 k-points) to 50 min (30 atoms, 16 k-points) on 16 vCPUs (AMD EPYC), summing to 99 min.", "HSE06 single point (48 atoms, 4 k-points, cell with vacuum): 31 min on 32 vCPUs (AMD EPYC).", "Together these used 56 vCPU-hours.", "These runs were for 6 cuts of its faces together."]}}